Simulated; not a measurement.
{"formula": "Hf2FeCoRh2Al2", "space_group": "P-4m2", "property": "electric field gradients and quadrupole couplings", "method": {"name": "r²SCAN", "program": "dft", "known_error": "In our tests on 74 crystals, none a known magnet or with a U, 83 quadrupole couplings lay typically 10% from the measured ones, but small ones can be far off, and in four salts with nearly degenerate d orbitals Fe's Mössbauer splittings were mostly 1.6 to 3 times too large."}, "notes": ["The gradients are for atoms at rest. Vzz is the tensor's principal value of largest size. A coupling is the size of eQVzz/h, for the isotope's tabulated quadrupole moment Q (Stone, IAEA, INDC(NDS)-0833, 2021). A site's number counts its element's sites in the structure's order.", "Spin–orbit coupling is left out, which can move the gradients at and beside Hf. In our tests it moved some heavy elements' by next to nothing, and Bi's in Bi₂Se₃ by over half.", "The gradients are those of the magnetic state, whose order, uneven filling of the orbitals or slight distortion can give a site a gradient or an asymmetry that the structure's symmetry forbids. Where it makes a site's atoms differ, the largest is given. An NQR line leaves out the hyperfine field of that order, which would split it.", "The remaining notes are on the crystal's structure and ground state.", "r²SCAN puts the magnetic metals Cr, Fe and Co too low in energy beside many of their compounds, so one that has been made can seem unstable, most of all where that element is among its competing phases.", "r²SCAN can give a metal moments that are too large, or that the real one lacks, and can choose the wrong order."], "caution": "Some of these results are doubtful; see the notes after them.", "structure": {"cell": {"a": 4.343, "c": 6.15}, "sites": [["Hf", "2g", 0, 0.5, 0.2492], ["Fe", "1a", 0, 0, 0], ["Co", "1c", 0.5, 0.5, 0.5], ["Rh", "1b", 0.5, 0.5, 0], ["Rh", "1d", 0, 0, 0.5], ["Al", "2g", 0, 0.5, 0.7501]], "relaxed_in": "r²SCAN", "starting_structure": "a calculated one from the Open Quantum Materials Database"}, "values": {"sites": {"Hf": {"Vzz_1e21_V_per_m2": 1.17, "asymmetry": 0.94, "isotope": "177Hf", "quadrupole_coupling_size_MHz": 95.1, "highest_NQR_line_MHz": 18.4}, "Fe": {"Vzz_1e21_V_per_m2": -0.31, "asymmetry": 0.0}, "Co": {"Vzz_1e21_V_per_m2": 0.45, "asymmetry": 0.0, "isotope": "59Co", "quadrupole_coupling_size_MHz": 4.61, "highest_NQR_line_MHz": 0.989}, "Rh1": {"Vzz_1e21_V_per_m2": -0.95, "asymmetry": 0.0}, "Rh2": {"Vzz_1e21_V_per_m2": 0.9, "asymmetry": 0.0}, "Al": {"Vzz_1e21_V_per_m2": 0.2, "asymmetry": 0.91, "Vzz_axis": "at right angles to c", "isotope": "27Al", "quadrupole_coupling_size_MHz": 0.723, "highest_NQR_line_MHz": 0.194}}}, "ground_state": {"method": "r²SCAN", "program": "dft", "energy_above_hull_meV_per_atom": 31, "magnetic_order": "antiferromagnetic"}, "notes_on_the_results": {"notes": ["By Löwdin's projections, Al's p orbital along the axis of Vzz holds 0.84 electrons, and the two across it 0.85 each on average. These counts move charge from anions to cations, so they compare only between sites with like neighbours, and to about 0.03 electron. In our tests an imbalance of under 0.2 electron followed the gradient poorly.", "At Hf, Fe, Co, Rh1 and Rh2, a coarser mesh of k-points may change the gradient by up to a quarter, or by 0.04 × 10²¹ V/m² where it is small.", "Where the asymmetry is near 1, Vzz's sign and axis say little."]}, "run_times": {"this_property": ["r²SCAN single point with electric field gradients, 2 runs (16 atoms, spin-polarised): 67 s (392 k-points) and 2.1 min (864 k-points) on 16 vCPUs (AMD EPYC).", "r²SCAN single point (16 atoms, 384 k-points, spin-polarised): 81 s on 16 vCPUs (AMD EPYC).", "Together these used 74 vCPU-minutes."]}}